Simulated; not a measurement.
{"formula": "Ag2GaAlO4", "space_group": "P-3m1", "property": "Seebeck coefficient against doping and temperature", "of": {"carriers": "holes"}, "method": {"name": "Boltzmann equation at a constant relaxation time, on r²SCAN's bands with spin–orbit coupling", "program": "The DFT code and BoltzTraP2 26.3.1", "known_error": "In our only tests with gaps over 1 eV in r²SCAN, on three oxides and TiCoSb, whose gaps reach 2.2 eV, it fell short of all 14 measured coefficients, typically by a third. Our checks add no k-points between the lines that a note describes, so a value can occasionally be off by several times what they show, above all where many bands cross near an edge, as in a supercell."}, "notes": ["Each mass is that of one parabolic band with as many holes and the same conductivity or Seebeck coefficient.", "The values without an axis are for grains of all orientations side by side.", "While one sign of carrier conducts, the coefficient depends on how the relaxation time changes with energy, and not on its length. The second set of values has scattering in proportion to the density of states, which in doped crystals missed measurements by more, nearly always falling short, and sometimes had the wrong sign.", "Doping only moves the Fermi level in the static crystal's bands, which is crude at 10²¹ per cm³. Phonon drag and polarons are left out, and whether the crystal can be so doped or so heated isn't calculated.", "The remaining notes are on the crystal's structure and ground state.", "r²SCAN puts Cu's and Ag's filled d levels too high, so such a compound's gap is typically 0.8 to 1.5 eV too narrow, and can close."], "caution": "Some of these results are doubtful; see the notes after them.", "values": {"net_doping_per_cm3": [1e+18, 1e+19, 1e+20, 1e+21], "seebeck_coefficient_microvolt_per_K": {"300 K": [784, 586, 388, 191], "600 K": [841, 643, 444, 246], "900 K": [863, 671, 473, 273]}, "seebeck_coefficient_with_scattering_by_density_of_states_microvolt_per_K": {"300 K": [789, 590, 393, 208], "600 K": [866, 668, 469, 271], "900 K": [680, 698, 502, 303]}, "seebeck_coefficient_by_axis_microvolt_per_K": {"a": {"300 K": [786, 587, 389, 193], "600 K": [842, 643, 445, 246], "900 K": [867, 672, 474, 274]}, "c": {"300 K": [779, 581, 382, 186], "600 K": [840, 642, 443, 245], "900 K": [849, 667, 469, 269]}}, "conductivity_over_relaxation_time_1e18_per_ohm_m_s": {"300 K": [0.013, 0.13, 1.3, 13], "600 K": [0.013, 0.13, 1.3, 13], "900 K": [0.014, 0.14, 1.4, 14]}, "conductivity_over_relaxation_time_by_axis_1e18_per_ohm_m_s": {"a": {"300 K": [0.016, 0.16, 1.6, 16], "600 K": [0.016, 0.16, 1.6, 16], "900 K": [0.016, 0.16, 1.6, 16]}, "c": {"300 K": [0.0087, 0.087, 0.87, 8.5], "600 K": [0.0085, 0.085, 0.85, 8.4], "900 K": [0.0087, 0.086, 0.86, 8.6]}}, "undoped_seebeck_coefficient_microvolt_per_K": {"900 K": -468}, "undoped_seebeck_coefficient_with_scattering_by_density_of_states_microvolt_per_K": {"900 K": -785}, "undoped_seebeck_coefficient_by_axis_microvolt_per_K": {"a": {"900 K": -253}, "c": {"900 K": -690}}, "undoped_conductivity_over_relaxation_time_1e18_per_ohm_m_s": {"900 K": 0.0019}, "undoped_conductivity_over_relaxation_time_by_axis_1e18_per_ohm_m_s": {"a": {"900 K": 0.0015}, "c": {"900 K": 0.0028}}, "undoped_carriers_of_each_sign_per_cm3": {"900 K": 2.7e+16}, "fermi_level_below_the_valence_band_top_eV": {"300 K": [-0.18, -0.12, -0.06, 0.01], "600 K": [-0.4, -0.28, -0.16, -0.03], "900 K": [-0.63, -0.45, -0.27, -0.08]}, "conductivity_mass_in_electron_masses": {"300 K": [2.1, 2.1, 2.1, 2.1], "600 K": [2.1, 2.1, 2.1, 2.1], "900 K": [2.1, 2.1, 2.1, 2.1]}, "seebeck_mass_in_electron_masses": {"300 K": [9.5, 9.5, 9.5, 8.9], "600 K": [7.4, 7.4, 7.4, 7.1], "900 K": [6.1, 6.1, 6.1, 5.9]}, "highest_power_factor_over_relaxation_time_1e10_W_per_m_K2_s": {"300 K": 48, "600 K": 80, "900 K": 100}, "doping_at_that_power_factor_per_cm3": {"300 K": 1e+21, "600 K": 1e+21, "900 K": 1e+21}, "seebeck_coefficient_at_that_power_factor_microvolt_per_K": {"300 K": 191, "600 K": 246, "900 K": 273}, "gap_of_these_bands_eV": 1.49}, "structure": {"cell": {"a": 2.931, "c": 12.349}, "sites": [["Ag", "2d", "1/3", "2/3", 0.253], ["Ga", "1a", 0, 0, 0], ["Al", "1b", 0, 0, 0.5], ["O", "2d", "1/3", "2/3", 0.0827], ["O", "2d", "1/3", "2/3", 0.4238]], "relaxed_in": "r²SCAN", "starting_structure": "a calculated one from the Open Quantum Materials Database"}, "ground_state": {"method": "r²SCAN", "program": "dft", "energy_above_hull_meV_per_atom": 8, "magnetic_order": "none"}, "notes_on_the_results": {"notes": ["The bands have a gap of 1.49 eV, against a gap of 1.49 eV without spin–orbit coupling.", "The sums count the calculated bands' states within 1.2 eV of the band edges, with BoltzTraP2's limit on the Fermi function's argument (fd._FD_XMAX) set to 60. For the second set, our script finds the mean squared velocity at each energy in bins of 0.005 meV, on up to eight randomly shifted k-meshes.", "BoltzTraP2 interpolated the bands from 3,300 k-points that symmetry leaves distinct, and misses further points near the edges by about 1 meV. The crystal's lattice planes lie up to 12.3 Å apart, so each k-point near a band edge was put on a line of 16 across the zone, at right angles to those planes. As a check, the sums were repeated with lines of half as many, and with a Fourier series that is smoother from one line to the next, each time with other random shifts. That changes the given tables of Seebeck coefficients and conductivities by 1% or less, with a coefficient's size taken as at least 86 μV/K and at most 500.", "At 900 K and light doping, the undoped crystal's own electrons and holes shrink the second set's values. Those values then hang on the gap.", "The undoped values hang on the gap, and the coefficient above all on the assumption that electrons and holes have the same relaxation time. At 900 K they hold only for a perfect crystal, since a real one's defects can outnumber so few carriers. At 300 and 600 K so few carriers cross the gap that they aren't given.", "The highest power factor is sought among the dopings of 10¹⁷ to 10²¹ per cm³ that give the coefficient the carriers' own sign, and leave the Fermi level within 0.5 eV of the gap. At 300, 600 and 900 K it is still rising at one of those limits."]}, "run_times": {"this_property": ["r²SCAN+SOC single point with band energies, 3 runs (8 atoms, 128 k-points): from 9 s (bands at 48 k-points) to 13 s (bands at 260 k-points) on 16 vCPUs (AMD EPYC), summing to 35 s.", "r²SCAN+SOC single point with band energies, 12 runs (8 atoms, 128 k-points): from 30 s to 2.8 min (both of those: bands at 238 k-points) on 4 vCPUs (Intel Xeon), summing to 20 min.", "BoltzTraP2, band interpolation and Boltzmann transport, 3 runs (8 atoms, 4 bands): from 19 s (1,672 irreducible k-points) to 88 s (3,300 irreducible k-points) on 4 vCPUs (AMD EPYC), summing to 2.9 min.", "Together these used 1.7 vCPU-hours."]}}